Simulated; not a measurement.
{"formula": "Na5Al(PO4)2F2", "space_group": "P-3", "property": "effective masses", "method": {"name": "r²SCAN without spin–orbit coupling or phonons, as the bare bands' conductivity masses, averaged over each edge's carriers at 300 K", "program": "The DFT code and BoltzTraP2 26.3.1", "known_error": "We have no test on bands as narrow as its holes', whose masses depend strongly on the functional, and whose real carriers often hop as small polarons, while in our tests the electrons' masses of 12 semiconductors were 8% off HSE06's."}, "notes": ["A carrier's mass is the harmonic mean over directions.", "The distance to the next band is the least at one k-point, among the states within 0.1 eV of the edge.", "A density-of-states mass gives the effective density of states at 300 K, and can lie under the conductivity mass where a band isn't parabolic.", "Values are capped at 50 mₑ. A heavier mass is only rough, and the interpolation's noise can make it far too light.", "The remaining notes are on the crystal's structure and ground state.", "The gap in r²SCAN is typically 20 to 30% too narrow, by our tests."], "values": {"electron_mass_mₑ": 0.53, "electron_density_of_states_mass_mₑ": 0.52, "effective_density_of_conduction_states_at_300_K_per_cm3": 9.5e+18, "conduction_bottom_at": "Γ", "distance_to_the_next_conduction_band_eV": 1.74, "hole_mass_mₑ": 12, "hole_masses_by_direction_mₑ": {"in the ab plane": 8.6, "along c": "over 50"}, "hole_density_of_states_mass_mₑ": 9.2, "effective_density_of_valence_states_at_300_K_per_cm3": 7e+20, "valence_top_at": "Γ", "distance_to_the_next_valence_band_eV": 0.01}, "structure": {"cell": {"a": 10.439, "c": 6.58}, "sites": [["Na", "1a", 0, 0, 0], ["Na", "1b", 0, 0, 0.5], ["Na", "2d", "1/3", "2/3", 0.0862], ["Na", "2d", "1/3", "2/3", 0.5249], ["Na", "3e", 0.5, 0, 0], ["Na", "6g", 0.1452, 0.3152, 0.2666], ["Al", "3f", 0.5, 0, 0.5], ["P", "6g", 0.1843, 0.3705, 0.75], ["O", "6g", 0.0787, 0.6498, 0.7018], ["O", "6g", 0.0975, 0.201, 0.7436], ["O", "6g", 0.1277, 0.4316, 0.5782], ["O", "6g", 0.1746, 0.4316, 0.9562], ["F", "6g", 0.1376, 0.6176, 0.3105]], "relaxed_in": "r²SCAN", "starting_structure": "a calculated one from the Materials Project"}, "ground_state": {"method": "r²SCAN", "program": "dft", "energy_above_hull_meV_per_atom": 0, "magnetic_order": "none"}, "notes_on_the_results": {"notes": ["Holes, whose edge lies at Γ: 8.59 mₑ in the ab plane and 130 along c, with a harmonic mean of 12.5. Their density-of-states mass, with all bands and valleys, is 9.23 mₑ. At the edge's own wavevector, the next band lies 0.11 eV lower. Among the states within 0.1 eV of the edge, that vertical distance falls to about 0.01 eV."]}, "run_times": {"this_property": ["r²SCAN single point with band energies, 5 runs (54 atoms, 18 k-points): from 17 s (bands at 22 k-points) to 2.2 min (bands at 320 k-points) on 16 vCPUs (AMD EPYC), summing to 4.5 min.", "BoltzTraP2, band interpolation and Boltzmann transport (54 atoms, 10 bands, 125 irreducible k-points): 5 s on 4 vCPUs (AMD EPYC).", "Together these used 73 vCPU-minutes."]}}